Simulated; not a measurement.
{"formula": "MnVF6", "space_group": "P-1", "property": "band gap", "method": {"name": "HSE06, without phonons or spin–orbit coupling", "program": "dft", "known_error": "In our tests on 44 magnetic insulators of 3d metals, HSE06 missed the measured gap, mostly an edge of absorption, by 0.7 eV on average, and was usually too wide."}, "notes": ["The least direct gap is taken within one spin.", "HSE06 can hold up moments and open a false gap in a compound that is really a metal, as many with one d electron or a mixed valence are.", "Coordinates of k are in the reciprocal axes of the conventional cell.", "The remaining notes are on the crystal's structure and ground state.", "r²SCAN+U can choose the wrong magnetic order, or give one to a crystal that really has none.", "With a U, an order of the d orbitals can distort a crystal far more than it really does."], "values": {"band_gap_eV": 2.24, "gap_type": "indirect, but nearly direct", "valence_top_at": "zone-boundary point k = (0.5, 0.5, 0.5)", "conduction_bottom_at": "zone-boundary point k = (0.5, 0, 0)", "least_direct_gap_eV": 2.26, "least_direct_gap_at": "zone-boundary point k = (0.5, 0, 0)", "sizes_of_the_largest_moments_within_atomic_spheres_μB": {"Mn": 4.22, "V": 0.85}}, "structure": {"cell": {"a": 5.159, "b": 5.161, "c": 5.42, "alpha": 62.12, "beta": 62.42, "gamma": 60.79}, "sites": [["Mn", "1a", 0, 0, 0], ["V", "1h", 0.5, 0.5, 0.5], ["F", "2i", 0.1514, 0.3765, 0.7371], ["F", "2i", 0.2667, 0.8487, 0.2686], ["F", "2i", 0.3812, 0.7331, 0.731]], "relaxed_in": "r²SCAN+U (U = 1.7 eV on Mn and 1 eV on V)", "starting_structure": "a calculated one from the Open Quantum Materials Database"}, "ground_state": {"method": "r²SCAN+U", "program": "dft", "energy_above_hull_meV_per_atom": 0, "band_gap_eV": 1.04, "magnetic_order": "ferromagnetic"}, "notes_on_the_results": {"notes": ["Both edges belong to the majority spin.", "The remaining notes are on the crystal's structure and ground state.", "The crystal's relaxation began in space group R-3 with 8 atoms in the primitive cell, and didn't keep that symmetry."]}, "run_times": {"this_property": ["HSE06 single point (8 atoms, 4×4×4 k-mesh, spin-polarised): 26 s on 16 vCPUs (AMD EPYC)."]}}